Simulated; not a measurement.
{"formula": "Mg3CdTe4", "space_group": "P-43m", "property": "a dopant's or impurity's charge states, levels and formation energy", "of": {"defect": "Y on Cd's site"}, "series": ["Guests on Cd's site in Mg3CdTe4 (P-43m)", "Y on Cd's site in different crystals"], "results": {"r²SCAN+rVV10": {"method": {"name": "r²SCAN+rVV10 supercell at one k-point, searched from several starting structures in PBEsol, corrected for its size, and set against HSE06's band edges, with the energies of the states that are stable or nearly so from a larger supercell of 96 atoms", "program": "VASP 6.6.1 for the supercells and the alignment of the band edges, and our DFT code for the host's permittivities, gap in HSE06 and competing phases, with our own scripts for the search, the relaxations and the size correction", "known_error": "As it's run here, 16 levels of single donors were 0.12 eV from measured ones on average, or 39% of their mean depth. It gave no value for 4 more, which may be the harder ones. The tests of the method as it's run here weren't blind: the calculation, and our rules for which values count, were refined after results on those cases had been seen, though nothing was fitted to them. With earlier builds and no larger supercell, a blind test missed our pass mark on 20 donors, whose depths were 0.15 eV from measured ones on average (75% of the mean depth). Formation energies were checked only for 8 interstitial 3d metals in Si, and were 0.43 eV (16%) from measured ones on average, and mostly too low.", "formation_energies": "They are VASP's, all lowered by 0.02 eV, which is our DFT code's difference from it on single points at a charge of +1, each with its own elements. That is because VASP's PAW files here are lighter."}, "values": {"host_band_gap_in_HSE06_eV": 2.75, "stable_charges": [1, 0], "further_charges_may_be_stable": true, "transition_levels": [{"charges": "+1/0", "rests_on": "the carrier's orbital in the distorted cell without it, which avoids self-interaction", "above_valence_band_eV": 2.58, "below_conduction_band_eV": 0.18, "kind": "electron localised at the defect"}], "formation_energy_with_fermi_level_at_valence_band_top_eV": {"+1": -0.4, "0": 2.18, "-1": 5.28}, "formation_energy_with_fermi_level_in_mid_gap_eV": 0.98, "growth_for_these_energies": {"favours_the_defect": "most", "chemical_potentials_from_elements_at_0_K_eV": {"Y": -2.67, "Cd": 0.0}, "in_equilibrium_with": ["elemental Cd", "solid CdTe from the Materials Project", "solid Y₂Te₃ from the Materials Project"]}, "unpaired_electrons": {"+1": 0, "0": 1}, "capture_of_a_carrier": {"charge_before": 0, "captures": "hole", "zero_phonon_line_eV": 2.58, "relaxation_energy_eV": 0.18, "mean_phonon_energy_meV": 29, "huang_rhys_factor": 6.2, "classical_barrier_to_nonradiative_capture_eV": 7.83, "emission_peak_if_radiative_eV": 2.39, "emission_width_at_300_K_eV": 0.24}}, "bader_charges": {"method": "Bader's partition of r²SCAN+rVV10's density in our DFT code, on VASP's structures and spins, in units of e. They are usually much smaller than formal charges.", "by_the_cell's_charge": {"+1": {"guest": 1.87, "atom_that_it_replaces": 0.62, "nearest_neighbours": [{"element": "Te", "count": 4, "mean_charge": -1.49, "in_the_perfect_crystal": -1.36}]}}}, "second_code": {"method": "Our DFT code repeated the stable states in r²SCAN+rVV10 as single points on VASP's structures and spins, with its own PAW files and its own energies of the elements. It then searched each for a lower electronic state, with the spin free and the atoms held. The structures, the band edges, any change in a larger supercell and any hydrogen-like estimate are taken from the first calculation, so those aren't checked. For a localised carrier only the closed shell at its structure was repeated, since its energy is taken from that.", "levels_above_valence_band": {"(+1/0)": {"VASP_eV": 2.58, "dft_eV": 2.57, "difference_as_percent_of_the_gap": -0.4}}, "formation_energy_from_the_elements_in_mid_gap": {"VASP_eV": -1.68, "dft_eV": -1.69, "difference_as_percent": -1.0}, "search_by_charge": {"+1": "It found no state more than 0.05 eV lower."}}}, "HSE06": {"method": {"name": "HSE06 supercell at one k-point, with the atoms relaxed from where r²SCAN+rVV10 left them after a search in PBEsol, and corrected for its size, with r²SCAN+rVV10's changes of energy in a larger supercell of 96 atoms", "program": "Our DFT code, after the semilocal runs in VASP 6.6.1, with our own scripts for the search, the relaxations and the size correction", "known_error": "As it's run here, 19 levels of single donors were 0.10 eV from measured ones on average, or 32% of their mean depth. It gave no value for 1 more, which may be the harder ones. The tests of the method as it's run here weren't blind: the calculation, and our rules for which values count, were refined after results on those cases had been seen, though nothing was fitted to them. With an earlier build of VASP, no larger supercell and the atoms held, a blind test missed our pass mark on 20 donors, whose depths were 0.13 eV from measured ones on average (59% of the mean depth)."}, "values": {"host_band_gap_eV": 2.75, "stable_charges": [1, 0], "further_charges_may_be_stable": true, "transition_levels": [{"charges": "+1/0", "rests_on": "a hydrogen-like model with r²SCAN's band mass", "above_valence_band_eV": 2.71, "below_conduction_band_eV": 0.04, "kind": "shallow donor"}]}}, "DD-RSH-CAM": {"method": {"name": "DD-RSH-CAM supercell at one k-point, with the atoms relaxed from where r²SCAN+rVV10 left them after a search in PBEsol, and corrected for its size, with r²SCAN+rVV10's changes of energy in a larger supercell of 96 atoms", "program": "Our DFT code, after the semilocal runs in VASP 6.6.1, with our own scripts for the search, the relaxations and the size correction", "known_error": "As it's run here, 20 levels of single donors were 0.15 eV from measured ones on average, or 50% of their mean depth, and mostly too deep. The tests of the method as it's run here weren't blind: the calculation, and our rules for which values count, were refined after results on those cases had been seen, though nothing was fitted to them. With an earlier build of VASP, no larger supercell and the atoms held, a blind test missed our pass mark on 17 donors, whose depths were 0.19 eV from measured ones on average (79% of the mean depth)."}, "values": {"host_band_gap_eV": 3.36, "stable_charges": [1, 0, -1], "further_charges_may_be_stable": true, "transition_levels": [{"charges": "+1/0", "above_valence_band_eV": 3.13, "below_conduction_band_eV": 0.23}, {"charges": "0/-1", "above_valence_band_eV": 3.2, "below_conduction_band_eV": 0.16}], "capture_of_a_carrier": {"charge_before": 0, "captures": "hole", "zero_phonon_line_eV": 3.13, "relaxation_energy_eV": 0.69, "mean_phonon_energy_meV": 20, "huang_rhys_factor": 34.9, "classical_barrier_to_nonradiative_capture_eV": 2.14, "emission_peak_if_radiative_eV": 2.43, "emission_width_at_300_K_eV": 0.46}}}}, "agreement": "The functionals r²SCAN+rVV10, HSE06 and DD-RSH-CAM agree that this defect can turn positive (a donor level), but not on whether it can also turn negative (an acceptor level): in r²SCAN+rVV10 and HSE06 it is stable at a charge of +1 and 0; in DD-RSH-CAM at +1, 0 and −1. A level counts here however deep it is, and needn't dope the crystal. Further charges may be stable in each. The one level that can be compared is (+1/0): r²SCAN+rVV10, HSE06 and DD-RSH-CAM put it 94%, 99% and 93% of the way up their gaps, and differ by 6% of the gap. In HSE06 it is taken as shallow, with a hydrogen-like model's depth. These results aren't independent: the hybrids start from r²SCAN+rVV10's structures and spins, or from each other's, and try no other charge, and r²SCAN+rVV10 takes HSE06's band edges.", "formation_energy_from_the_elements_in_mid_gap": {"about": "The guest comes from its element at 0 K, and any atom that it replaces returns to its own, so no compound limits their chemical potentials. The Fermi level is in the middle of HSE06's gap, and each method has its own lowest charge there. The elements have r²SCAN's structures and magnetic orders in each method, but for weak moments and moves worth under 0.05 eV, and any change that r²SCAN found in a larger supercell is added in each. Unless it's noted otherwise, the r²SCAN and rev-vdW-DF2 values are VASP's, shifted by our DFT code's difference from it on single points in r²SCAN. The HSE06 value comes from the same code and supercells as its levels, with no dispersion forces. The rev-vdW-DF2 value comes from single points in VASP on r²SCAN's structures and spins, at each charge within 0.5 eV of the lowest in r²SCAN. HSE06's and rev-vdW-DF2's formation energies haven't been checked against measurements. HSE06's value rests on elemental Y, and a hybrid is poorly suited to a metal with partly filled d bands.", "r²SCAN+rVV10": {"program": "VASP, shifted towards our DFT code", "charge": 1, "energy_eV": -1.69}, "HSE06": {"program": "our DFT code", "charge": 1, "energy_eV": -1.6, "by_charge_with_fermi_level_at_valence_band_top_eV": {"+1": -2.97}}, "rev-vdW-DF2": {"program": "VASP, shifted towards our DFT code", "charge": 1, "energy_eV": -1.4}, "agreement": {"on_the_sign": "they agree", "spread_eV": 0.29, "spread_as_percent_of_the_mean_size": 19}}, "explaining_quantities": {"about": "These are for the first supercell, and the charges that came out stable, except those whose energy is only an estimate. Each functional relaxes from the last one's structure, and stops once it's predicted to gain under 8 meV more (16 in r²SCAN, after its first step), so distances may be a few hundredths of an Å off its own minimum, or still the last one's. One k-point can split bonds that should be equal, by as much as 6% for a soft centre in a narrow gap, and so a splitting of that size doesn't show a real distortion. A guest's move off its site may be false too. Orbitals are Kohn–Sham ones at the supercell's one k-point, which misses the band edges, and count from that functional's own valence-band top with no correction for the cell's charge, so they aren't transition levels. The nearest atoms needn't all be bonded.", "host_band_edges_on_r²SCAN+rVV10's_structure_with_the_mean_potentials_aligned": {"r²SCAN+rVV10": {"valence_band_top_eV": 0.0, "conduction_band_bottom_eV": 2.4}, "HSE06": {"valence_band_top_eV": -0.29, "conduction_band_bottom_eV": 2.46}}, "host_static_permittivity_in_r²SCAN_principal_values": [7.9, 7.9, 7.9], "r²SCAN+rVV10": {"moments_and_shares": "within VASP's atomic spheres", "nearest_atoms_of_the_replaced_atom_Å": {"Te": [2.83, 2.83, 2.83, 2.83]}, "by_charge": {"+1": {"no_atom_moved_in_this_functional": true, "nearest_atoms_Å": {"Te": [2.94, 2.94, 2.94, 2.94]}, "guest_off_its_site_Å": 0.01, "largest_move_of_a_host_atom_Å": 0.11, "the_cell's_moment_μB": 0, "highest_filled_orbital": {"eV": -0.35, "percent_on_the_guest": 1}, "lowest_empty_orbital": {"eV": 2.72, "percent_on_the_guest": 81}}, "0": {"nearest_atoms_Å": {"Te": [2.98, 2.98, 2.99, 2.99]}, "guest_off_its_site_Å": 0.01, "largest_move_of_a_host_atom_Å": 0.16, "percent_of_the_trapped_carrier_on_the_guest": 85}}}, "HSE06": {"moments_and_shares": "Hirshfeld's and Voronoi's, in our DFT code", "nearest_atoms_of_the_replaced_atom_Å": {"Te": [2.83, 2.83, 2.83, 2.83]}, "by_charge": {"+1": {"no_atom_moved_in_this_functional": true, "nearest_atoms_Å": {"Te": [2.94, 2.94, 2.94, 2.94]}, "guest_off_its_site_Å": 0.01, "largest_move_of_a_host_atom_Å": 0.11, "the_cell's_moment_μB": 0, "highest_filled_orbital": {"eV": -0.37, "percent_on_the_guest": 0}, "lowest_empty_orbital": {"eV": 3.21, "percent_on_the_guest": 56}}}}, "DD-RSH-CAM": {"moments_and_shares": "Hirshfeld's and Voronoi's, in our DFT code", "nearest_atoms_of_the_replaced_atom_Å": {"Te": [2.84, 2.84, 2.84, 2.84]}, "by_charge": {"+1": {"no_atom_moved_in_this_functional": true, "nearest_atoms_Å": {"Te": [2.94, 2.95, 2.95, 2.95]}, "guest_off_its_site_Å": 0.01, "largest_move_of_a_host_atom_Å": 0.11, "the_cell's_moment_μB": 0, "highest_filled_orbital": {"eV": -0.38, "percent_on_the_guest": 0}, "lowest_empty_orbital": {"eV": 3.79, "percent_on_the_guest": 54}}, "0": {"nearest_atoms_Å": {"Te": [2.93, 2.94, 2.94, 3.12]}, "guest_off_its_site_Å": 0.46, "largest_move_of_a_host_atom_Å": 0.25, "the_cell's_moment_μB": 1, "moment_on_the_guest_μB": 0.41, "highest_filled_orbital": {"eV": 2.42, "percent_on_the_guest": 37}, "lowest_empty_orbital": {"eV": 4.07, "percent_on_the_guest": 32}}, "-1": {"no_atom_moved_in_this_functional": true, "nearest_atoms_Å": {"Te": [2.95, 2.95, 2.95, 3.16], "Mg": [3.54, 3.55, 3.56]}, "guest_off_its_site_Å": 0.48, "largest_move_of_a_host_atom_Å": 0.79, "the_cell's_moment_μB": 0, "highest_filled_orbital": {"eV": 1.87, "percent_on_the_guest": 18}, "lowest_empty_orbital": {"eV": 4.01, "percent_on_the_guest": 32}}}}}, "structure": {"host": {"relaxed_in": "r²SCAN+rVV10", "relaxed_by": "our DFT code", "cell": {"a": 6.458}, "sites": [["Mg", "3c", 0, 0.5, 0.5], ["Cd", "1a", 0, 0, 0], ["Te", "4e", 0.2529, 0.2529, 0.2529]], "starting_structure": "an ordered model of a disordered alloy, made by putting other elements into a structure from the Materials Project or the Crystallography Open Database and relaxing it with the learned potential PET-OMat"}, "defect_in_r²SCAN+rVV10": {"supercell_vectors_Å": [[6.458, -6.458, 6.458], [6.458, -6.458, -6.458], [6.458, 12.917, 0.0]], "the_16_nearest_atoms_from_the_guest_by_charge_Å": {"+1": [["Te", 1.7, 1.69, 1.69], ["Te", -1.7, -1.71, 1.68], ["Te", -1.69, 1.69, -1.71], ["Te", 1.69, -1.71, -1.7], ["Mg", -3.28, 3.26, 0.01], ["Mg", -3.28, 0.0, 3.27], ["Mg", 3.27, 0.02, -3.28], ["Mg", -0.01, 3.28, 3.28], ["Mg", 0.03, 3.28, -3.28], ["Mg", 3.29, -0.02, 3.28], ["Mg", -3.28, -0.04, -3.28], ["Mg", 3.29, 3.28, -0.03], ["Mg", 3.28, -3.28, 0.01], ["Mg", 0.02, -3.29, 3.27], ["Mg", -0.04, -3.29, -3.28], ["Mg", -3.29, -3.29, -0.03]], "0": [["Te", -1.72, 1.7, -1.74], ["Te", 1.72, 1.71, 1.73], ["Te", 1.71, -1.72, -1.74], ["Te", -1.73, -1.72, 1.72], ["Mg", -3.26, 3.24, -0.01], ["Mg", 3.25, 3.25, 0.0], ["Mg", 3.25, -3.26, -0.01], ["Mg", 0.0, 3.26, 3.26], ["Mg", -0.01, 3.26, -3.27], ["Mg", -0.02, -3.28, 3.26], ["Mg", -3.27, -3.27, 0.0], ["Mg", 3.26, -0.01, -3.27], ["Mg", 3.27, 0.0, 3.27], ["Mg", -3.28, -0.02, 3.27], ["Mg", -0.01, -3.28, -3.27], ["Mg", -3.28, -0.01, -3.27]]}}}, "notes": {"on all the methods": ["Charges from +1 to −3 were calculated, in a supercell of 48 atoms whose images lie 11.2 Å apart. There, at one mean-value k-point, away from Γ, VASP relaxed 56 defect structures with PBEsol, and then, with r²SCAN+rVV10, the best at each charge that the defect held. A relaxation stops, often at its first step in the second functional, once it is predicted to gain under 4 meV more in the first or 8 meV in the second (16 after its first step), and that gain is counted. One that runs out of steps may have up to 50 meV left. The size correction (after Kumagai and Oba) uses a static permittivity of 7.9. Of the structures in PBEsol, 28 began from random distortions, at charges of +1, 0 and −1. Where PBEsol left other forms near the best there, the lowest few were relaxed in r²SCAN+rVV10 too. Last, eight in PBEsol began from the best structure of a nearby charge. That stage found no clearly lower state that is counted.", "Only the nearest neighbours are listed, so longer bonds may be left out.", "Every value leaves out spin–orbit coupling, which in r²SCAN+rVV10 narrows the host's gap by 0.26 eV (11%).", "The host was relaxed with its symmetry kept. On a coarser k-mesh that both codes took, VASP's gap with the supercell's PAW files differs from our DFT code's in HSE06 by −0.081 eV (−3.0%), and in DD-RSH-CAM by −0.085 eV (−2.5%). The conduction-band bottom is set by our DFT code's gap, so depths below it from VASP's cells would change by as much against VASP's own.", "DD-RSH-CAM's share of exact exchange comes from the electronic permittivity in r²SCAN, and wasn't made self-consistent. Fitted to the screening in the random-phase approximation on r²SCAN's bands, its inverse range is 1.11 Å⁻¹.", "The search can still miss a lower structure. In 91 settled defects of a random sample, twelve further random starting structures at each charge that they held lowered the least energy at some Fermi level by over 0.1 eV in 11, in r²SCAN's first supercell. The median of those falls was 0.4 eV (17% of the gap), and the largest 1.9 eV. Counting unstable charges too, 27 of 424 states fell by over 0.1 eV. This record's values include no such further random structures.", "To scale any error here, 0.1 eV is 3.6% of this crystal's gap in HSE06. The tests and other runs of ours that the methods' notes cite mostly used earlier builds of the programs."], "on r²SCAN+rVV10": ["Aligned by the mean electrostatic potential, HSE06's valence-band top lies 0.29 eV below r²SCAN+rVV10's, and its conduction-band bottom 0.06 eV above r²SCAN+rVV10's, whose gap is 2.40 eV with the supercell's settings. Unless it is said below, a deep level stays put while those edges move, so its depth changes by that edge's shift.", "With r²SCAN+rVV10, VASP also relaxed the states that are stable or nearly so in a larger supercell, of 96 atoms whose images lie 15.8 Å apart, and corrected them likewise. That changed their energies by −0.03 eV at +1, −0.03 eV at 0 and −0.01 eV at 0 with the electron trapped. The results include those changes, while the structures and the relaxation that follows a capture are the first cell's. Any other charge takes the change of the nearest one that was repeated without a trapped carrier. Counting from the valence-band top, the first cell alone gave (+1/0) at 2.56 eV.", "At the level (+1/0) the electron is localised on a single Y (one with 4 Te neighbours). Its energy is taken from the orbital that it fills, in the distorted cell with that orbital empty, since r²SCAN would spread it out, and moves with the conduction-band bottom from r²SCAN to HSE06. It isn't known whether the defect can turn negative, since no starting structure put a second electron into the first one's distortion.", "At a charge of +1, it has 4 Te at 2.94 Å, where Cd had 4 Te at 2.83 Å. At a charge of 0 the defect has the localised electron. 85% of its orbital is on one Y. The Y's 4 bonds to Te, of 2.94 Å, lengthen by 0.04 Å.", "At a charge of −1 it or the atoms near it can rearrange, but the best such structure that was found misses being stable by 0.35 eV where it comes nearest: it has 4 Te at 2.94 to 3.16 Å and 3 Mg at 3.54 to 3.56 Å, where Cd had 4 Te at 2.83 Å, and lies 0.5 Å off the site, and 3 Mg atoms have moved 0.8 Å towards the defect's site.", "These energies put the crystal 1 meV per atom above its competing phases of other formulas, which is within the functional's error, so it is taken as level with them, which narrows the chemical potentials' range or fixes them.", "At a charge of 0 the defect can capture a hole from the valence-band top, which frees 2.58 eV. The atoms then move, by 1.5 amu^½ Å in mass-weighted distance, and give 0.18 eV to phonons, so the emission peaks at 2.39 eV. Of that relaxation, 0.09 eV is the correction for the cell's size, mostly for the ions' polarisation beyond it. The motion and its forces are only those within the cell. By the forces that set off that motion, the phonons' mean energy is 29 meV, and so the Huang–Rhys factor is 6.2. That makes the band 0.17 eV wide at half its height in the cold, and 0.24 eV at 300 K. The two states' parabolas cross 7.8 eV up, which is the classical barrier to capture without light. Any error in HSE06's gap passes into these energies. Stiff modes rule the phonons' mean energy, so the Huang–Rhys factor is a lower bound. In our tests of an earlier version of this method in GaN, emission peaks were 0.15 to 0.9 eV too low, or 4 to 26% of its gap.", "With the Fermi level at the valence-band top, the formation energy is 8.84 eV at a charge of −2 and 12.36 eV at −3. By these runs those charges are never stable, and in a larger cell the defect may not keep them.", "With the Fermi level less than 0.40 eV above the valence-band top its energy is below zero, so it would form until it had pushed the Fermi level back.", "Where Y has a partly filled d shell, its levels are less sure, since r²SCAN misplaces such a shell. HSE06 often makes so wide a gap too narrow, by a few tenths of an eV or, in the widest, by over 2 eV, so levels may lie further from one edge or both than is given, and one just inside the true gap may be missed. The edges' error also passes into the formation energies of charged states, and of those with a shallow or localised carrier.", "The chemical potentials rest on energies at 0 K in r²SCAN+rVV10, by our DFT code, of the elements, the host and any competing phases, each relaxed within its symmetry and searched for lower magnetic states in small cells. Those phases were picked from lists of known and predicted crystals by earlier calculations and learned potentials' estimates, so one may have been missed. Unmeasured cells that seem to be only the host with a little of the guest weren't counted."], "on HSE06": ["Our DFT code then relaxed the perfect cell and six of the defect's structures in HSE06, on the same lattice but without dispersion forces. The perfect cell's atoms hardly moved. The valence-band top and the gap of 2.75 eV are HSE06's by our DFT code for the crystal's own cell, whose atoms were relaxed likewise, but on a k-mesh and with its symmetry kept. That hardly changed the gap.", "At each structure's end our DFT code searched for a lower electronic state, with the net spin free. The atoms were held in that search, so it can miss a state that is lower only once they have moved. For the states that count it found none more than 0.03 eV lower.", "With r²SCAN+rVV10, VASP also relaxed the states that are stable or nearly so in a larger supercell, of 96 atoms whose images lie 15.8 Å apart, and corrected them likewise. That changed their energies by −0.03 eV at +1 and −0.01 eV at 0. HSE06 wasn't run in that cell, and its energies at those charges are given the same changes. Any other charge takes the change of the nearest one that was repeated without a trapped carrier. Where its own electron is spread and not trapped, that state takes the change of the one without it.", "As the Fermi level rises through the gap, the defect's charge goes from +1 to 0. (+1/0) is shallow: no deeper state of its electron was found, and a hydrogen-like model with a calculated band mass of 0.2 free-electron masses binds it by roughly 0.043 eV. No negative state was found to be stable in the gap (but no starting structure put a second electron into the first one's distortion).", "Counting from the valence-band top, the study from r²SCAN+rVV10's energies, in the same gap, has (+1/0) at 2.58 eV. That study's energy at a charge of 0 isn't plain r²SCAN's, whose self-interaction tends to spread a carrier. The trapped electron's energy is taken from its orbital, as calculated in the same structure without that carrier.", "At a charge of +1, it has 4 Te at 2.94 Å, where Cd had 4 Te at 2.83 Å.", "At a charge of −1 it can rearrange, but the best such structure that was found misses being stable by 0.17 eV where it comes nearest: it has 4 Te at 2.94 to 3.16 Å and 3 Mg at 3.54 to 3.56 Å, where Cd had 4 Te at 2.83 Å, and lies 0.5 Å off the site, and 3 Mg atoms have moved 0.8 Å towards the defect's site.", "The defect's own relaxation in HSE06 gained 0.00 eV at +1, 0.00 eV at 0, 0.00 eV at −1, 0.00 eV at −2 and 0.01 eV at −3.", "A shallow level's depth isn't the hybrid's own, since the model takes the mass and permittivity that the study in r²SCAN used. HSE06 often makes so wide a gap too narrow, by a few tenths of an eV or, in the widest, by over 2 eV, so levels may lie further from one edge or both than is given, and one just inside the true gap may be missed."], "on DD-RSH-CAM": ["Our DFT code then relaxed the perfect cell and six of the defect's structures in DD-RSH-CAM, on the same lattice but without dispersion forces. The perfect cell's atoms moved by up to 0.01 Å, which gained 0.00 eV, and the defect's structures were given the same moves beforehand. The valence-band top and the gap of 3.36 eV are DD-RSH-CAM's by our DFT code for the crystal's own cell, whose atoms were relaxed likewise, but on a k-mesh and with its symmetry kept. That narrowed the gap by 0.01 eV. DD-RSH-CAM's share of exact exchange falls from 100% at short range to 18% at long range, which is the inverse of the crystal's electronic permittivity, and is half way between at 0.4 Å.", "At each structure's end our DFT code searched for a lower electronic state, with the net spin free. The atoms were held in that search, so it can miss a state that is lower only once they have moved. For the states that count it found none more than 0.03 eV lower.", "With r²SCAN+rVV10, VASP also relaxed the states that are stable or nearly so in a larger supercell, of 96 atoms whose images lie 15.8 Å apart, and corrected them likewise. That changed their energies by −0.03 eV at +1 and −0.01 eV at 0. DD-RSH-CAM wasn't run in that cell, and its energies at those charges are given the same changes. Any other charge takes the change of the nearest one that was repeated without a trapped carrier. Where its own electron is spread and not trapped, that state takes the change of the one without it.", "As the Fermi level rises through the gap, the defect's charge goes from +1 to 0, then −1. (+1/0) lies 3.13 eV above the valence-band top and 0.23 eV below the conduction-band bottom. (0/−1) lies 3.20 eV above the valence-band top and 0.16 eV below the conduction-band bottom.", "Counting from the valence-band top, the study from r²SCAN+rVV10's energies, in HSE06's gap of 2.8 eV, has (+1/0) at 2.58 eV. That puts (+1/0) 0.18 eV below HSE06's conduction-band bottom. That study's energy at a charge of 0 isn't plain r²SCAN's, whose self-interaction tends to spread a carrier. The trapped electron's energy is taken from its orbital, as calculated in the same structure without that carrier.", "At a charge of +1, it has 4 Te at 2.95 Å, where Cd had 4 Te at 2.84 Å. At a charge of 0, with one unpaired electron and 41% of the atoms' spin on one Y, it has 4 Te at 2.93 to 3.12 Å, where Cd had 4 Te at 2.84 Å, and lies 0.5 Å off the site. At a charge of −1, it has 4 Te at 2.95 to 3.16 Å and 3 Mg at 3.54 to 3.56 Å, where Cd had 4 Te at 2.84 Å, and lies 0.5 Å off the site, and 3 Mg atoms have moved 0.8 Å towards the defect's site.", "The defect's own relaxation in DD-RSH-CAM gained 0.00 eV at +1, 0.00 eV at 0, 0.00 eV at −1, 0.01 eV at −2 and 0.01 eV at −3.", "At a charge of 0 the defect can capture a hole from the valence-band top, which frees 3.13 eV. The atoms then move, by 8.0 amu^½ Å in mass-weighted distance, and give 0.69 eV to phonons, so the emission peaks at 2.43 eV. Of that relaxation, 0.08 eV is the correction for the cell's size, mostly for the ions' polarisation beyond it. The motion and its forces are only those within the cell. By the forces that set off that motion, the phonons' mean energy is 20 meV, and so the Huang–Rhys factor is 35. That makes the band 0.28 eV wide at half its height in the cold, and 0.46 eV at 300 K. The two states' parabolas cross 2.1 eV up, which is the classical barrier to capture without light. Any error in DD-RSH-CAM's gap passes into these energies. Stiff modes rule the phonons' mean energy, so the Huang–Rhys factor is a lower bound. This hybrid's light, as it's calculated here, wasn't checked against measurement.", "No starting structure put a second electron into the first one's distortion, so a state with two may lie lower than any here, which would deepen its level or add one.", "The charge 0 is stable by only 0.04 eV, which is within this method's error, so it may not be stable at all."]}, "run_times": ["HSE06 single point, with a search for lower states, in our DFT code (48 atoms): 160 s on 8 vCPUs (AMD EPYC).", "HSE06 relaxation, with a search for lower states, in our DFT code, 7 runs (48 atoms): 78 to 626 s each on 8 vCPUs (AMD EPYC, Intel Xeon).", "HSE06 band edges of the host in our DFT code (8 atoms): 6 s on 16 vCPUs (AMD EPYC).", "HSE06 relaxation of the host's own cell in our DFT code (8 atoms): 12 s on 8 vCPUs (Intel Xeon).", "HSE06 band edges of the host in our DFT code (8 atoms): 13 s on 8 vCPUs (Intel Xeon).", "DD-RSH-CAM single point, with a search for lower states, in our DFT code, 2 runs (48 atoms): 120 to 216 s each on 8 vCPUs (AMD EPYC).", "DD-RSH-CAM relaxation, with a search for lower states, in our DFT code, 7 runs (48 atoms): 153 to 959 s each on 8 vCPUs (AMD EPYC, Intel Xeon).", "DD-RSH-CAM band edges of the host in our DFT code (8 atoms): 9 s on 16 vCPUs (AMD EPYC).", "DD-RSH-CAM relaxation of the host's own cell in our DFT code (8 atoms): 51 s on 8 vCPUs (Intel Xeon).", "DD-RSH-CAM band edges of the host in our DFT code (8 atoms): 52 s on 8 vCPUs (Intel Xeon).", "HSE06 single point of a reference in our DFT code, 2 runs (2 atoms): 17 to 20 s each on 8 vCPUs (AMD EPYC).", "r²SCAN+rVV10 single point, with a search for lower states, in our DFT code, 3 runs (48 atoms): 45 to 113 s each on 8 vCPUs (AMD EPYC, Intel Xeon).", "r²SCAN+rVV10 single point of a reference in our DFT code, 2 runs (2 atoms): 4 to 9 s each on 8 vCPUs (AMD EPYC)."]}